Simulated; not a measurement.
{"material": "amorphous Al₇₂Hf₂₈ oxide", "family": "amorphous high-κ oxides", "design": {"base": "Al", "second": "Hf", "second_percent": 28, "third": null, "third_percent": 0, "fourth": null, "fourth_percent": 0, "nitrogen": 0}, "nominal_atomic_percent": {"Al": 27.27, "Hf": 10.61, "O": 62.12}, "method": "One cell of this glass, which learned potentials quenched from the melt and DFT then relaxed. One cell's values scatter about the glass's. Springs kept the hot anions from pairing. So fast a quench leaves more disorder than a real glass has, and the composition may really crystallise or unmix. VASP then calculated the cells in r²SCAN+rVV10 at one k-point, without spin. A cell counts as relaxed if no force is over 0.15 eV/Å. A learned potential proposes how the ions follow a strain or a field, and directions in which it slides are pinned. That can leave one cell's modulus a fifth too high. The moduli are Voigt's averages, an upper bound. Neighbours are counted within 1.32 times the cation's usual distance to its three nearest anions, and their means are over the cations. The mean bond length averages each kind of bond's median. The formation energy is from the elements' crystals and molecules, whose runs had their own cutoff and k-meshes, with no correction. The electrons' responses are plain r²SCAN's. The spectrum is of independent electrons on a finer mesh, with the empty bands raised by HSE06's shift. Tauc's line is fitted where α is 30,000 to 200,000 per cm, and no gap is given where it ends well below the cells' lowest transitions. The index is at 633 nm, from ε∞ in a finite field, with that spectrum's dispersion.", "check_against_measurements": {"summary": "Against measurements on dense films and bulk glasses of oxides and oxynitrides, this method's mean error, and its root-mean-square error in a change, were: density 1% low and 5% (45 cases); Young's modulus 18% low and 21% (29 cases); index 1% high and 3% (34 cases); dielectric constant κ 3% low and 37% (76 cases); Tauc gap 13% low and 23% (31 cases, and 1 with no value). Over amorphous materials of all sorts, they were 1% high and 2% for 50 bond lengths, and 1% high and 13% for 53 coordination numbers. No formation energy or thermal conductivity was compared.", "properties": {"density": {"bar": "met", "least_change_taken_as_resolved": "12%"}, "Young's modulus": {"bar": "missed, with an error in a change of 21% (23% among films), against a bar of 11% and 64% for predicting no change", "least_change_taken_as_resolved": "26%"}, "refractive index": {"bar": "missed, with an error in a change of 4.1% among films, against a bar of 3.5% and 19% for predicting no change", "least_change_taken_as_resolved": "7%"}, "dielectric constant κ": {"bar": "missed, with an error in a change of 37% (45% among films), against a bar of 15% and 90% for predicting no change", "least_change_taken_as_resolved": "57%"}, "Tauc gap": {"bar": "missed, with an error in a change of 23%, against a bar of 9% and 39% for predicting no change", "least_change_taken_as_resolved": "26%"}, "mean bond length": {"bar": "missed, with an error in a change of 2.7% among films, against a bar of 2% and 22% for predicting no change", "least_change_taken_as_resolved": "4%"}, "mean coordination number": {"bar": "missed, with an error in a change of 13% (15% among films), against a bar of 10% and 69% for predicting no change", "least_change_taken_as_resolved": "17%"}}}, "atoms_in_the_cell": {"Al": 28, "Hf": 11, "O": 64}, "density_g_per_cm3": 5.444, "youngs_modulus_gpa": 168.463, "mean_coordination": 5.179, "mean_bond_length_angstrom": 1.922, "formation_energy_ev_per_atom": -3.37, "static_dielectric_constant": 11.168, "refractive_index": 1.829, "tauc_gap_ev": 5.695, "bulk_modulus_gpa": 141.584, "shear_modulus_gpa": 64.709, "electronic_dielectric_constant": 3.277, "hse06_gap_between_levels_at_gamma_ev": 5.64, "failures": [], "structure_from_the_learned_potential": {"cubic_cell_side_angstrom": 10.465, "positions_angstrom": {"Al": [[0.885, 4.971, 0.777], [7.898, 5.592, 2.273], [4.805, 5.932, 3.557], [3.375, 8.245, 7.856], [8.445, 5.373, 9.564], [1.552, 2.723, 6.614], [7.139, 8.305, 5.326], [2.025, 0.73, 4.318], [5.942, 9.461, 0.684], [4.739, 2.758, 7.606], [6.209, 4.008, 10.157], [4.552, 1.691, 0.134], [0.393, 8.232, 1.441], [7.083, 2.699, 2.401], [3.845, 4.986, 8.944], [4.706, 8.889, 3.539], [2.703, 0.686, 8.214], [2.823, 4.168, 4.379], [2.754, 8.038, 0.461], [9.355, 8.099, 3.754], [0.835, 4.665, 8.634], [0.592, 9.343, 9.125], [0.102, 5.615, 3.721], [2.085, 6.085, 6.429], [8.685, 0.594, 9.994], [8.357, 8.301, 9.67], [5.748, 6.757, 0.662], [4.385, 2.427, 3.124]], "Hf": [[7.16, 1.281, 5.564], [7.958, 10.315, 2.714], [9.59, 6.944, 6.935], [8.746, 3.025, 7.756], [10.323, 2.99, 2.83], [2.117, 8.063, 4.36], [7.89, 4.884, 5.156], [5.168, 6.349, 6.431], [10.194, 10.283, 6.234], [5.894, 9.962, 8.015], [1.587, 1.092, 0.947]], "O": [[6.964, 8.002, 0.253], [1.821, 9.347, 1.303], [9.746, 4.058, 4.447], [0.503, 7.401, 3.084], [3.683, 1.647, 1.698], [0.912, 9.653, 4.669], [4.221, 4.226, 3.181], [0.375, 3.146, 7.859], [3.859, 9.987, 7.689], [7.59, 0.01, 0.785], [9.997, 8.337, 10.333], [7.332, 4.256, 8.78], [0.022, 0.353, 10.235], [1.494, 4.535, 3.271], [8.451, 6.871, 8.701], [7.39, 6.767, 6.223], [7.479, 4.168, 3.163], [8.743, 6.369, 3.735], [2.251, 8.542, 9.255], [7.86, 9.806, 8.876], [3.691, 7.47, 3.053], [5.748, 9.759, 2.414], [10.096, 4.915, 9.867], [2.511, 7.97, 6.31], [6.099, 6.352, 2.351], [4.517, 8.092, 0.489], [8.468, 2.186, 9.492], [2.89, 1.149, 9.881], [9.891, 5.045, 1.989], [8.676, 0.544, 4.511], [5.288, 8.006, 7.787], [5.359, 0.194, 9.969], [0.678, 6.502, 5.269], [5.911, 5.289, 4.882], [10.093, 8.76, 7.738], [0.842, 6.144, 7.738], [6.106, 1.814, 3.652], [3.425, 6.358, 7.824], [5.068, 5.451, 10.144], [1.11, 0.139, 7.837], [5.797, 1.434, 7.211], [6.765, 9.82, 6.164], [6.035, 2.786, 1.008], [5.387, 7.939, 4.931], [9.076, 4.948, 6.887], [9.177, 8.457, 5.509], [2.051, 4.267, 6.028], [3.312, 9.862, 4.096], [0.905, 3.065, 1.028], [3.078, 2.176, 7.358], [8.656, 1.932, 2.258], [9.581, 9.218, 2.339], [2.263, 4.608, 9.646], [8.796, 1.176, 6.921], [7.473, 5.322, 0.56], [7.401, 3.18, 6.084], [4.819, 4.484, 7.376], [4.797, 3.022, 9.379], [3.477, 5.928, 5.055], [1.543, 6.735, 0.841], [7.596, 8.604, 3.669], [1.05, 1.309, 2.907], [3.152, 2.264, 4.39], [0.946, 1.468, 5.595]]}}, "structure_relaxed_by_dft": {"cubic_cell_side_angstrom": 10.451, "positions_angstrom": {"Al": [[0.873, 4.961, 0.766], [7.894, 5.588, 2.271], [4.803, 5.923, 3.547], [3.375, 8.235, 7.851], [8.428, 5.37, 9.541], [1.548, 2.715, 6.607], [7.132, 8.292, 5.318], [2.022, 0.723, 4.313], [5.931, 9.447, 0.686], [4.734, 2.756, 7.592], [6.201, 3.998, 10.142], [4.543, 1.688, 0.136], [0.397, 8.217, 1.44], [7.079, 2.694, 2.396], [3.839, 4.967, 8.934], [4.701, 8.877, 3.537], [2.7, 0.678, 8.195], [2.824, 4.168, 4.387], [2.754, 8.024, 0.461], [9.341, 8.089, 3.745], [0.829, 4.656, 8.612], [0.593, 9.335, 9.108], [0.099, 5.603, 3.721], [2.081, 6.083, 6.43], [8.668, 0.6, 9.975], [8.355, 8.296, 9.654], [5.756, 6.741, 0.657], [4.377, 2.423, 3.122]], "Hf": [[7.152, 1.274, 5.558], [7.949, 10.299, 2.705], [9.574, 6.948, 6.926], [8.729, 3.025, 7.75], [10.318, 2.979, 2.841], [2.11, 8.045, 4.351], [7.874, 4.875, 5.156], [5.151, 6.35, 6.425], [10.167, 10.276, 6.22], [5.891, 9.949, 8.007], [1.586, 1.097, 0.936]], "O": [[6.962, 7.997, 0.249], [1.822, 9.335, 1.298], [9.726, 4.053, 4.448], [0.505, 7.389, 3.082], [3.671, 1.645, 1.694], [0.919, 9.641, 4.666], [4.213, 4.221, 3.179], [0.372, 3.13, 7.852], [3.86, 9.973, 7.669], [7.579, 0.014, 0.78], [9.989, 8.324, 10.322], [7.308, 4.26, 8.757], [0.02, 0.359, 10.203], [1.485, 4.515, 3.289], [8.438, 6.868, 8.687], [7.395, 6.76, 6.216], [7.469, 4.162, 3.162], [8.74, 6.359, 3.739], [2.25, 8.537, 9.245], [7.851, 9.798, 8.862], [3.688, 7.454, 3.054], [5.748, 9.747, 2.418], [10.074, 4.902, 9.842], [2.517, 7.957, 6.305], [6.099, 6.345, 2.352], [4.517, 8.08, 0.494], [8.432, 2.196, 9.493], [2.889, 1.145, 9.86], [9.872, 5.044, 1.987], [8.673, 0.544, 4.503], [5.286, 7.99, 7.781], [5.35, 0.193, 9.957], [0.682, 6.5, 5.262], [5.902, 5.291, 4.875], [10.068, 8.758, 7.734], [0.835, 6.145, 7.734], [6.095, 1.815, 3.65], [3.42, 6.347, 7.825], [5.059, 5.44, 10.132], [1.109, 0.14, 7.811], [5.8, 1.431, 7.214], [6.764, 9.802, 6.158], [6.024, 2.776, 1.005], [5.38, 7.931, 4.927], [9.067, 4.942, 6.889], [9.172, 8.452, 5.497], [2.048, 4.266, 6.039], [3.309, 9.853, 4.084], [0.903, 3.069, 1.034], [3.077, 2.168, 7.341], [8.65, 1.922, 2.26], [9.575, 9.201, 2.332], [2.253, 4.59, 9.627], [8.779, 1.176, 6.916], [7.463, 5.32, 0.558], [7.385, 3.175, 6.081], [4.811, 4.478, 7.355], [4.782, 3.02, 9.365], [3.471, 5.919, 5.05], [1.544, 6.718, 0.842], [7.586, 8.585, 3.662], [1.054, 1.294, 2.897], [3.143, 2.265, 4.389], [0.927, 1.477, 5.573]]}}, "run_times": ["melt and quench on the learned potential PET-MAD-S 1.6 (with VASP's single points, to correct its pressure), 6 runs (100 to 103 atoms): 3,039 to 7,478 s each on 4 vCPUs (AMD EPYC, Intel Xeon).", "r²SCAN+rVV10 relaxation in VASP, 6 runs (100 to 103 atoms): 182 to 415 s each on 16 vCPUs (AMD EPYC, Intel Xeon).", "r²SCAN response to a field in VASP, 4 runs (103 atoms): 553 to 1,153 s each on 16 vCPUs (AMD EPYC, Intel Xeon).", "r²SCAN+rVV10 force constants in VASP, 4 runs (103 atoms): 524 to 856 s each on 16 vCPUs (AMD EPYC, Intel Xeon).", "r²SCAN+rVV10 elastic constants in VASP, 6 runs (100 to 103 atoms): 425 to 1,101 s each on 16 vCPUs (AMD EPYC, Intel Xeon).", "HSE06 levels in VASP, 4 runs (103 atoms): 104 to 202 s each on 16 vCPUs (AMD EPYC, Intel Xeon).", "r²SCAN optical spectrum in VASP, 4 runs (103 atoms): 601 to 761 s each on 16 vCPUs (AMD EPYC)."]}